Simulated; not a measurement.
{"formula": "LaNbO4", "space_group": "C2/c", "property": "relaxed structure and ground state", "method": {"name": "r²SCAN0", "program": "dft", "in_general": "The crystal is relaxed with density functional theory in a plane-wave PAW code, using r²SCAN0, a hybrid of r²SCAN with a quarter of exact exchange, with spin. DFT starts from a learned potential's guess (PET-MAD or PET-OMat) where that lies near the starting structure, and from the starting structure too where the guess goes far. A few collinear magnetic orders are tried wherever a moment survives, and the relaxation keeps the starting symmetry unless such an order lowers it. All this is at 0 K, for perfectly ordered crystals, without zero-point energy, spin–orbit coupling, a Hubbard U or long-range dispersion forces. Here r²SCAN relaxes each crystal first and searches its magnetic orders. r²SCAN0 then relaxes it again on a coarser k-mesh, and its energy is corrected to the usual mesh by the change that r²SCAN shows between the two. In HSE06, where we tested it, that leaves an error of about 2 meV per atom in an insulator, and up to 20 in a metal. Where both functionals give a crystal no moments and a gap of over 0.15 eV, and r²SCAN shows that the coarser mesh displaces its structure, that is corrected in the same way."}, "values": {"volume_Å3_per_atom": 13.76, "density_g_per_cm3": 5.95, "formation_energy_eV_per_atom": -3.487, "band_gap_eV": 6.49, "least_direct_gap_eV": 6.61, "magnetic_order": "none"}, "structure": {"cell": {"a": 7.33, "b": 11.49, "c": 5.191, "beta": 130.96}, "sites": [["La", "4e", 0, 0.1296, 0.25], ["Nb", "4e", 0, 0.6042, 0.25], ["O", "8f", 0.1481, 0.2961, 0.6604], ["O", "8f", 0.2359, 0.467, 0.1822]], "relaxed_in": "r²SCAN0", "starting_structure": "a measured one from the Crystallography Open Database", "before_relaxation": {"space_group": "C2/c", "cell": {"a": 7.358, "b": 11.542, "c": 5.216, "beta": 130.93}, "sites": [["La", "4e", 0, 0.1294, 0.25], ["Nb", "4e", 0, 0.6037, 0.25], ["O", "8f", 0.1442, 0.2964, 0.6553], ["O", "8f", 0.2359, 0.4661, 0.1838]]}}, "measured": ["Measured at an unlisted temperature: a = 7.358 Å, b = 11.542 Å, c = 5.216 Å and β = 130.93° (Physica Status Solidi, Sectio A: Applied Research 50, 695, 1978; COD 1525401). The relaxed volume is 1.4% smaller. In the measured cell, the relaxed fractional coordinates put every atom within 0.03 Å of its measured place."], "notes_on_the_results": {"notes": ["Relaxed LaNbO₄: space group C2/c, 12 atoms in the primitive cell, 13.76 Å³ per atom, 5.95 g/cm³", "Neighbours: La has 8 O at 2.45 to 2.54 Å. Nb has 6 O (2 at 1.84, 2 at 1.90 and 2 at 2.53 Å) [NbO₄ tetrahedron, angles 102 to 129°]. O1 has 1 Nb at 1.84 Å and 2 La at 2.45 and 2.52 Å. O2 has 2 Nb at 1.90 and 2.53 Å and 2 La at 2.49 and 2.54 Å. The shortest Nb–Nb distance is 3.53 Å, La–Nb 3.68 Å and La–La 3.92 Å.", "Formation energy: −3.487 eV per atom, from double hcp La (space group P6_3/mmc), bcc Nb (space group Im-3m) and O₂ molecules.", "Magnetism: no moments.", "r²SCAN had relaxed the crystal to 13.99 Å³ per atom.", "Band gap (r²SCAN0): 6.49 eV, indirect, from Γ to the zone-boundary point k = (0, 1, 0). The least direct gap is 6.61 eV, at the zone-boundary point k = (0, 1, 0). On this structure r²SCAN's gap is 4.34 eV, and its least direct gap is 4.46 eV. Here k is in the reciprocal axes of the conventional cell."]}, "run_times": {"this_calculation": ["r²SCAN single point, 4 runs (12 atoms): from 4 s (3×3×3 k-mesh) to 15 s (224 k-points) on 4 vCPUs, summing to 39 s.", "r²SCAN relaxation (12 atoms, 60 k-points, 8 steps): 10 s on 4 vCPUs (Intel Xeon 6975P-C).", "r²SCAN0 relaxation (12 atoms, 3×3×3 k-mesh, 7 steps): 22 s on 16 vCPUs (AMD EPYC).", "r²SCAN single point with band energies (12 atoms, 60 k-points, bands at 119 k-points): 5 s on 16 vCPUs (AMD EPYC).", "r²SCAN single point with band energies, 2 runs (12 atoms, 60 k-points): 6 s (bands at 21 k-points) and 6 s (bands at 15 k-points) on 4 vCPUs (Intel Xeon).", "r²SCAN0 single point with band energies (12 atoms, 32 k-points, bands at 4 k-points): 10 s on 16 vCPUs (AMD EPYC).", "Together these used 14 vCPU-minutes."]}}